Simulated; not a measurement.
{"formula": "Tl3Y2SbS6", "space_group": "C2/m", "property": "refractive index and optical absorption", "method": {"name": "r²SCAN+rVV10 by independent particles, moved to HSE06's gap, without excitons, local fields, phonons or spin–orbit coupling", "program": "dft", "known_error": "In our tests on 54 crystals with direct gaps over 1.2 eV, it missed the refractive index measured below the gap by 3% on average, while Abbe numbers were about a quarter too high, and absorption near the edge was often only half the measured."}, "notes": ["If p, d or f levels of Tl and Sb form a band edge, spin–orbit coupling mixes them, which can shrink the spread between polarisations.", "The onsets share the error of HSE06's gap. In our tests on 150 semiconductors to which it gave 1 to 4 eV, HSE06 missed the measured gap by 0.3 eV on average, and was up to about 1 eV too narrow in ionic ones.", "Coordinates of k are in the reciprocal axes of the conventional cell.", "The remaining notes are on the crystal's structure and ground state.", "Without spin–orbit coupling, a narrow gap in r²SCAN+rVV10 of a compound of Sb, Te, Hg or Tl can be too wide as well as too narrow.", "With spin–orbit coupling a gap in r²SCAN+rVV10 is usually too narrow, so it needn't be nearer the real one than the gap without."], "caution": "Some of these results are doubtful; see the notes after them.", "structure": {"cell": {"a": 6.931, "b": 12.012, "c": 7.76, "beta": 107.34}, "sites": [["Tl", "2a", 0, 0, 0], ["Tl", "4g", 0, 0.3324, 0], ["Y", "4h", 0, 0.1666, 0.5], ["Sb", "2d", 0, 0.5, 0.5], ["S", "4i", 0.2334, 0, 0.7018], ["S", "8j", 0.2338, 0.333, 0.7004]], "relaxed_in": "r²SCAN+rVV10", "starting_structure": "a calculated one from the Alexandria database"}, "values": {"refractive_index_at_long_wavelengths": 2.98, "electronic_permittivity": 8.89, "refractive_index_at_589_nm": 3.59, "refractive_index_at_589_nm_by_polarisation": {"at 32° from c": 3.51, "along b": 3.61, "at 14° from a": 3.66}, "birefringence_at_long_wavelengths": 0.035, "birefringence_at_589_nm": 0.153, "abbe_number": null, "onset_of_direct_absorption_at_1_per_μm_eV": 1.83, "onset_above_band_gap_eV": 0.38, "onset_of_direct_absorption_at_10_per_μm_eV": 2.32, "direct_absorption_at_589_nm_per_μm": 6.0, "efficiency_of_an_ideal_solar_cell_0.5_μm_thick_by_direct_absorption_percent": 19.7}, "ground_state": {"method": "r²SCAN+rVV10", "program": "dft", "energy_above_hull_meV_per_atom": 11, "magnetic_order": "none"}, "notes_on_the_results": {"notes": ["Every transition is moved up by 0.30 eV, which makes the least direct gap 1.77 eV, as in HSE06. The band gap in HSE06 is 1.45 eV, and without phonons nothing is absorbed between the two.", "The transition across r²SCAN+rVV10's least direct gap, at the zone-boundary point k = (0, 1, 0), is allowed: its Kane energy 2|p|²/m is 1.94 eV, as a mean over polarisations.", "Some polarisation reaches 1 per μm at 1.78 eV, and at 2.04 eV all of them do, a spread of 0.27 eV. The first polarisation lies at 10° from a and the last nearly perpendicular to the ab plane, 83° apart.", "Up to 9 eV, the mean ε₂, smoothed by 0.1 eV, has a peak of 14 at 4.8 eV.", "Light of 589 nm lies above the direct gap, so the index there is the real part of a complex one, which we haven't tested and which can change fast with the wavelength. The mean index rises by 0.2007 from 656 to 486 nm, for an Abbe number of 12.9, which doesn't count, since the crystal absorbs at or near those wavelengths.", "Sunlight (AM1.5G) offers 30.9 mA/cm² above the band gap of 1.45 eV, of which a film 500 nm thick on a mirror, with no reflection at its front, absorbs 18.8 by direct transitions. With only the radiative loss of a perfect absorber with that gap, a film's efficiency would be 19.7%. With so indirect a gap a real film also absorbs with a phonon's help, as silicon does, and could be far more efficient.", "Spin–orbit coupling, which is left out, narrows the least direct gap by 0.13 eV, and may move the onsets by as much."]}, "run_times": {"this_property": ["HSE06 single point with band energies (12 atoms, 48 k-points, bands at 2 k-points): 11 s on 16 vCPUs (AMD EPYC).", "r²SCAN+rVV10 single point with independent-particle optics (12 atoms, 4×4×4 k-mesh, 123 bands, k·p interpolation between the k-points): 63 s on 4 vCPUs (Intel Xeon).", "r²SCAN+rVV10 single point with independent-particle optics (12 atoms, 4×4×4 k-mesh, 1 k-point for the optics, 29 empty bands): 35 s on 4 vCPUs (Intel Xeon).", "Together these used 9.5 vCPU-minutes."]}}